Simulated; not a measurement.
{"formula": "Sm3Tb5N8", "space_group": "R-3m", "property": "relaxed structure and formation energy", "method": {"name": "r²SCAN", "program": "our DFT code", "known_error": "On compounds of trivalent lanthanides with 4f in the core in our tests, it missed measured volumes by 1.5% and five formation enthalpies by 0.1 eV per atom on average. Its competing phases and elements may have used any of our builds. Put on one zero, their energies agreed within 0.13 meV per atom in nine of ten, but about one magnetic run in fifty ended in another state."}, "notes": ["A learned potential took the relaxation's first steps, and DFT finished it. No distortion of lower symmetry was looked for, except any that an order of spins or orbitals brings, so the crystal may be unstable against one.", "The hull is built from a list of measured and predicted phases of these elements, in the same method. Most of those were relaxed by a learned potential and then loosely by DFT, which in a few left the potential's cell as it was.", "A label such as Tb1 counts that element's sites, in the structure's order.", "Our list of phases has no other structure of this formula, so none was compared.", "Sm and Tb are calculated as trivalent, with their 4f electrons held in the core, so those moments and levels are left out. Their PAW files are pslibrary's, regenerated with an added f projector that was set by agreement with VASP.", "Holding 4f in the core leaves false steps in formation energy from one lanthanide to the next. The energy above the hull mostly cancels these steps. A frozen 4f shell overstates the lanthanides' contraction. In our r²SCAN tests against measured cells, insulators' volumes were typically 2% too large with Pr or Nd and 1 to 2% too small with Dy to Tm, against 0.5% too large with Y, La or Lu. Sm's empty 4f level may really lie below the conduction band, and narrow the gap."], "caution": "Some of these results are doubtful; see the notes after them.", "structure": {"cell": {"a": 7.035, "c": 17.235}, "sites": [["Sm", "9d", 0.5, 0, 0.5], ["Tb", "3a", 0, 0, 0], ["Tb", "3b", 0, 0, 0.5], ["Tb", "9e", 0.5, 0, 0], ["N", "6c", 0, 0, 0.2519], ["N", "18h", 0.1654, 0.8346, 0.5846]], "relaxed_in": "r²SCAN", "before_relaxation": {"source": "a calculated one from the Alexandria database", "space_group": "R-3m", "cell": {"a": 7.065, "c": 17.308}, "sites": [["Sm", "9d", 0.5, 0, 0.5], ["Tb", "3a", 0, 0, 0], ["Tb", "3b", 0, 0, 0.5], ["Tb", "9e", 0.5, 0, 0], ["N", "6c", 0, 0, 0.2519], ["N", "18h", 0.1654, 0.8346, 0.5846]]}}, "values": {"formation_energy_eV_per_atom": -1.86, "energy_above_hull_meV_per_atom": 7, "band_gap_eV": 0.25, "gap_is_direct": true, "least_direct_gap_eV": 0.25, "density_g_per_cm3": 9.16, "volume_Å3_per_atom": 15.39, "magnetic_order_without_4f_moments": "none", "dimensions_of_bonding": 3, "is_polar": false, "nearest_neighbours_Å": {"Tb–N": 2.47, "Sm–N": 2.51}, "neighbours": {"Sm": "6 N at 2.51 Å, 4 Sm at 3.52 Å and 8 Tb at 3.52 Å [SmN₆ octahedron]", "Tb1": "6 N at 2.49 Å, 6 Tb at 3.52 Å and 6 Sm at 3.52 Å [TbN₆ octahedron]", "Tb2": "6 N at 2.49 Å, 6 Sm at 3.52 Å and 6 Tb at 3.52 Å [TbN₆ octahedron]", "Tb3": "6 N at 2.47 Å, 8 Tb at 3.52 Å and 4 Sm at 3.52 Å [TbN₆ octahedron]", "N1": "3 Tb at 2.47 Å and 3 Sm at 2.51 Å", "N2": "4 Tb (2 at 2.47 and 2 at 2.49 Å) and 2 Sm at 2.51 Å"}, "lowest_mixture_of_other_formulas": [{"formula": "TbN", "space_group": "Fm-3m", "share_of_atoms": 0.625, "formation_energy_eV_per_atom": -1.939, "structure_is_from": "the Materials Project"}, {"formula": "SmN", "space_group": "Fm-3m", "share_of_atoms": 0.375, "formation_energy_eV_per_atom": -1.745, "structure_is_from": "the Materials Project"}], "energy_above_that_mixture_meV_per_atom": 7}, "notes_on_the_results": {"notes": ["With a gap as narrow as this crystal's, r²SCAN can put the wrong valley lowest, as it does in Ge.", "Through its 6 N, Sm shares edges with 4 Sm and 8 Tb, and corners with 6 Tb. Through their 6 N, Tb1 and Tb2 each share edges with 6 Sm and 6 Tb, and corners with 6 Tb (Tb–N–Tb 179°). Through its 6 N, Tb3 shares edges with 4 Sm and 8 Tb, and corners with 6 Sm.", "The formation energy is relative to rhombohedral Sm, hcp Tb (taken without spin, though weak 5d moments would lower that metal by about 20 meV per atom in r²SCAN with 4f frozen) and N₂ molecules.", "No moments survive from a start with parallel spins.", "The band gap is direct, at Γ.", "In r²SCAN, a gap as narrow as this crystal's is often half the real one, or less."]}, "run_times": {"relaxation_and_ground_state": ["The learned potential PET-OMat, first guess at the structure, which DFT may not use (16 atoms): 10 s on 4 vCPUs (AMD EPYC).", "Our DFT code, r²SCAN single point, 5 runs (16 atoms): from 10 s (4×4×4 k-mesh, light settings) to 28 s (6×6×6 k-mesh) on 4 vCPUs (Intel Xeon), summing to 94 s.", "Our DFT code, r²SCAN relaxation (16 atoms, 108 k-points, 6 steps): 13 s on 16 vCPUs (Intel Xeon).", "Our DFT code, r²SCAN single point with band energies (16 atoms, 98 k-points, bands at 65 k-points): 10 s on 16 vCPUs (Intel Xeon).", "Our DFT code, r²SCAN single point with band energies, 2 runs (16 atoms, 98 k-points, bands at 3 k-points): 18 to 19 s each on 4 vCPUs (Intel Xeon).", "Together these used 16 vCPU-minutes."]}}